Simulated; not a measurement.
{"formula": "Fr2Zn3F8", "space_group": "C2/m", "property": "refractive index and optical absorption", "method": {"name": "r²SCAN by independent particles, moved to HSE06's gap, without excitons, local fields, phonons or spin–orbit coupling", "program": "dft", "known_error": "In our tests on 54 crystals with direct gaps over 1.2 eV, it missed the refractive index measured below the gap by 3% on average, while Abbe numbers were about a quarter too high, and absorption near the edge was often only half the measured."}, "notes": ["The onsets rest on HSE06's gap, which is too narrow in such halides, and leave out excitons, which lower a real edge and so take back part of that error. In our tests on five, that gap lay from 1.5 eV under the measured edge of absorption to 0.3 above it.", "The remaining notes are on the crystal's structure and ground state.", "Nearly all the compounds of Fr from which the hull is built are copies of like elements' compounds, so a missing competing phase is likelier than usual.", "The gap of a halide in r²SCAN is typically 25 to 35% too narrow, by our tests."], "structure": {"cell": {"a": 14.215, "b": 6.395, "c": 5.462, "beta": 108.36}, "sites": [["Fr", "4i", 0.2763, 0, 0.8128], ["Zn", "2a", 0, 0, 0], ["Zn", "4h", 0, 0.2571, 0.5], ["F", "4i", 0.0799, 0, 0.3957], ["F", "4i", 0.409, 0, 0.5093], ["F", "8j", 0.0758, 0.2153, 0.871]], "relaxed_in": "r²SCAN", "starting_structure": "a guess, made by putting other elements into another crystal's structure, with its cell estimated from like compounds, by learned potentials and a fit to DFT's volumes"}, "values": {"refractive_index_at_long_wavelengths": 1.51, "electronic_permittivity": 2.27, "refractive_index_at_589_nm": 1.52, "refractive_index_at_589_nm_by_polarisation": {"nearly perpendicular to the bc plane": 1.5, "at 5° from c": 1.52, "along b": 1.52}, "birefringence_at_long_wavelengths": 0.017, "birefringence_at_589_nm": 0.017, "abbe_number": 81, "onset_of_direct_absorption_at_1_per_μm_eV": 7.32, "onset_above_band_gap_eV": 1.13, "onset_of_direct_absorption_at_10_per_μm_eV": 8.22, "direct_absorption_at_589_nm_per_μm": 0, "efficiency_of_an_ideal_solar_cell_0.5_μm_thick_by_direct_absorption_percent": 0.0}, "ground_state": {"method": "r²SCAN", "program": "dft", "energy_above_hull_meV_per_atom": 36, "magnetic_order": "none"}, "notes_on_the_results": {"notes": ["Every transition is moved up by 1.62 eV, which makes the least direct gap 6.39 eV, as in HSE06. The band gap in HSE06 is 6.18 eV, and without phonons nothing is absorbed between the two.", "The transition across r²SCAN's least direct gap, at Γ, is forbidden or nearly so: its Kane energy 2|p|²/m is under 0.01 eV. The first transition at that point whose mean Kane energy is 1 eV or more lies 0.99 eV higher.", "Direct absorption that is under 1 per μm, but can still matter in a thick piece, begins at the least direct gap of 6.39 eV.", "Some polarisation reaches 1 per μm at 7.04 eV, and at 7.42 eV all of them do, a spread of 0.38 eV. The first polarisation lies at 3° from a and the last nearly perpendicular to the ab plane, 81° apart."]}, "run_times": {"this_property": ["HSE06 single point with band energies (13 atoms, 30 k-points, bands at 5 k-points): 34 s on 16 vCPUs (Intel Xeon).", "r²SCAN single point with independent-particle optics, 2 runs (13 atoms, 75 k-points): 23 s (1 k-point for the optics, 29 empty bands) and 4.2 min (47 empty bands, k·p interpolation between the k-points) on 4 vCPUs (Intel Xeon).", "Together these used 27 vCPU-minutes."]}}